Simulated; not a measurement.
{"formula": "ScCrFe", "space_group": "C2/m", "property": "electric field gradients and quadrupole couplings", "method": {"name": "r²SCAN", "program": "dft", "known_error": "In our tests on 74 crystals, none a known magnet or with a U, 83 quadrupole couplings lay typically 10% from the measured ones, but small ones can be far off, and in four salts with nearly degenerate d orbitals Fe's Mössbauer splittings were mostly 1.6 to 3 times too large."}, "notes": ["The gradients are for atoms at rest. Vzz is the tensor's principal value of largest size. A coupling is the size of eQVzz/h, for the isotope's tabulated quadrupole moment Q (Stone, IAEA, INDC(NDS)-0833, 2021). A site's number counts its element's sites in the structure's order.", "The gradients are those of the magnetic state, whose order, uneven filling of the orbitals or slight distortion can give a site a gradient or an asymmetry that the structure's symmetry forbids. Where it makes a site's atoms differ, the largest is given. An NQR line leaves out the hyperfine field of that order, which would split it.", "The remaining notes are on the crystal's structure and ground state.", "r²SCAN puts the magnetic metals Cr, Fe and Co too low in energy beside many of their compounds, so one that has been made can seem unstable, most of all where that element is among its competing phases.", "A non-collinear magnetic order, of which none was calculated, may be lower.", "r²SCAN can give a metal moments that are too large, or that the real one lacks, and can choose the wrong order.", "r²SCAN's large moments on Cr made several metals' volumes over 5% too large in our tests."], "caution": "Some of these results are doubtful; see the notes after them.", "structure": {"cell": {"a": 8.657, "b": 5.135, "c": 4.969, "beta": 120.78}, "sites": [["Sc", "4i", 0.375, 0, 0.6248], ["Cr", "2a", 0, 0, 0], ["Cr", "2c", 0, 0, 0.5], ["Fe", "4e", 0.25, 0.25, 0]], "relaxed_in": "r²SCAN", "starting_structure": "a calculated one from the Alexandria database"}, "values": {"sites": {"Sc": {"Vzz_1e21_V_per_m2": -0.96, "asymmetry": 0.56, "Vzz_axis": "towards a neighbouring Sc", "isotope": "45Sc", "quadrupole_coupling_size_MHz": 5.12, "highest_NQR_line_MHz": 1.06}, "Cr1": {"Vzz_1e21_V_per_m2": -2.47, "asymmetry": 0.18, "isotope": "53Cr", "quadrupole_coupling_size_MHz": 8.96, "highest_NQR_line_MHz": 4.5}, "Cr2": {"Vzz_1e21_V_per_m2": -3.97, "asymmetry": 0.99, "isotope": "53Cr", "quadrupole_coupling_size_MHz": 14.4, "highest_NQR_line_MHz": 8.3}, "Fe": {"Vzz_1e21_V_per_m2": 5.49, "asymmetry": 0.86}}}, "ground_state": {"method": "r²SCAN", "program": "dft", "energy_above_hull_meV_per_atom": 126, "magnetic_order": "ferrimagnetic"}, "notes_on_the_results": {"notes": ["At Cr1, Cr2 and Fe, a coarser mesh of k-points may change the gradient by up to a quarter, or by 0.04 × 10²¹ V/m² where it is small.", "Where the asymmetry is near 1, Vzz's sign and axis say little.", "The remaining notes are on the crystal's structure and ground state.", "The crystal's relaxation began in space group Imma with 6 atoms in the primitive cell, and didn't keep that symmetry."]}, "run_times": {"this_property": ["r²SCAN single point with electric field gradients, 2 runs (6 atoms, spin-polarised): 61 s (2,028 k-points) and 2.3 min (4,352 k-points) on 16 vCPUs (AMD EPYC)."]}}